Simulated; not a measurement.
{"formula": "ZrCo6Zn6", "space_group": "Immm", "property": "electric field gradients and quadrupole couplings", "method": {"name": "r²SCAN", "program": "dft", "known_error": "In our tests on 74 crystals, none a known magnet or with a U, 83 quadrupole couplings lay typically 10% from the measured ones, but small ones can be far off, and in four salts with nearly degenerate d orbitals Fe's Mössbauer splittings were mostly 1.6 to 3 times too large."}, "notes": ["The gradients are for atoms at rest. Vzz is the tensor's principal value of largest size. A coupling is the size of eQVzz/h, for the isotope's tabulated quadrupole moment Q (Stone, IAEA, INDC(NDS)-0833, 2021). A site's number counts its element's sites in the structure's order.", "The gradients are those of the magnetic state, whose order, uneven filling of the orbitals or slight distortion can give a site a gradient or an asymmetry that the structure's symmetry forbids. Where it makes a site's atoms differ, the largest is given. An NQR line leaves out the hyperfine field of that order, which would split it.", "The remaining notes are on the crystal's structure and ground state.", "r²SCAN puts the magnetic metals Cr, Fe and Co too low in energy beside many of their compounds, so one that has been made can seem unstable, most of all where that element is among its competing phases.", "r²SCAN can give a metal moments that are too large, or that the real one lacks, and can choose the wrong order."], "caution": "Some of these results are doubtful; see the notes after them.", "values": {"sites": {"Zr": {"Vzz_1e21_V_per_m2": 3.25, "asymmetry": 0.87, "isotope": "91Zr", "quadrupole_coupling_size_MHz": 13.8, "highest_NQR_line_MHz": 3.73}, "Co1": {"Vzz_1e21_V_per_m2": -0.72, "asymmetry": 0.38, "Vzz_axis": "along a", "isotope": "59Co", "quadrupole_coupling_size_MHz": 7.31, "highest_NQR_line_MHz": 1.54}, "Co2": {"Vzz_1e21_V_per_m2": -1.16, "asymmetry": 0.81, "Vzz_axis": "at 63° to its shortest bond (to Co)", "isotope": "59Co", "quadrupole_coupling_size_MHz": 11.7, "highest_NQR_line_MHz": 2.34}, "Zn1": {"Vzz_1e21_V_per_m2": -7.18, "asymmetry": 0.59, "isotope": "67Zn", "quadrupole_coupling_size_MHz": 21.2, "highest_NQR_line_MHz": 6.0}, "Zn2": {"Vzz_1e21_V_per_m2": -8.54, "asymmetry": 0.41, "isotope": "67Zn", "quadrupole_coupling_size_MHz": 25.2, "highest_NQR_line_MHz": 7.32}, "Zn3": {"Vzz_1e21_V_per_m2": 6.04, "asymmetry": 0.27, "isotope": "67Zn", "quadrupole_coupling_size_MHz": 17.8, "highest_NQR_line_MHz": 5.27}}}, "structure": {"cell": {"a": 4.816, "b": 8.381, "c": 8.453}, "sites": [["Zr", "2a", 0, 0, 0], ["Co", "4j", 0.5, 0, 0.2341], ["Co", "8k", 0.25, 0.25, 0.25], ["Zn", "4g", 0, 0.3473, 0], ["Zn", "4h", 0, 0.3053, 0.5], ["Zn", "4i", 0, 0, 0.3356]], "relaxed_in": "r²SCAN", "starting_structure": "a calculated one from the Alexandria database"}, "ground_state": {"method": "r²SCAN", "program": "dft", "energy_above_hull_meV_per_atom": 19, "magnetic_order": "ferromagnetic"}, "notes_on_the_results": {"notes": ["By Löwdin's projections, Co1's d orbitals hold 7.86 electrons, and dxy + dx²−y² − (dxz + dyz)/2 − dz² is −0.06, with z along the axis of Vzz; Co2's d orbitals hold 7.89 electrons, and dxy + dx²−y² − (dxz + dyz)/2 − dz² is −0.07, with z along the axis of Vzz. These counts move charge from anions to cations, so they compare only between sites with like neighbours, and to about 0.03 electron. A positive imbalance makes Vzz more positive, but uneven p orbitals, which aren't counted, often outweigh it.", "At Zr, Zn1, Zn2 and Zn3, a coarser mesh of k-points may change the gradient by up to a quarter, or by 0.04 × 10²¹ V/m² where it is small.", "Where the asymmetry is near 1, Vzz's sign and axis say little."]}, "run_times": {"this_property": ["r²SCAN single point with electric field gradients, 2 runs (13 atoms, spin-polarised): 50 s (500 k-points) and 2.3 min (1,215 k-points) on 16 vCPUs (Intel Xeon).", "r²SCAN single point (13 atoms, 600 k-points, spin-polarised): 90 s on 16 vCPUs (Intel Xeon).", "Together these used 74 vCPU-minutes."]}}